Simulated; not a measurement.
{"formula": "CsMn2O4", "space_group": "Pmmn", "property": "magnetic ground state among collinear orders", "method": {"name": "r²SCAN+U (U = 1.7 eV on Mn)", "program": "dft", "known_error": "On oxides and halides with a U in our tests, it told rightly whether a magnet has a net moment or is an antiferromagnet in 158 of 184, missed measured ordered moments by 0.3 μB on average, and gave an order to 10 of 11 that really have none. Its competing phases and elements may have used any of our builds. Put on one zero, their energies agreed within 0.13 meV per atom in nine of ten, but about one magnetic run in fifty ended in another state."}, "notes": ["The moments are spins alone, and a site's is that within a sphere whose radius is about 0.4 of its atom's shortest bond.", "A label such as Mn1 counts that element's sites, in the structure's order.", "In our tests on oxides, the gap in r²SCAN with a U missed measured ones by 0.5 eV on average, and was about as often too wide as too narrow."], "caution": "Some of these results are doubtful; see the notes after them.", "values": {"magnetic_order": "ferromagnetic", "kind_of_order_is_decided_in_this_method": false, "net_moment_μB_per_formula_unit": 7.0, "magnetisation_T": 0.77, "site_moments_μB": {"Mn1": 3.35, "Mn2": 2.7, "O1": -0.05, "O2": -0.05, "O3": 0.04}, "list_of_orders": [{"order": "parallel spins", "energy_meV_per_magnetic_atom": 0}, {"order": "spins opposed in none of the Mn1–Mn1 pairs at 2.87 Å, all of the Mn2–Mn2 pairs at 6.91 Å and all of the Mn1–Mn1 pairs at 6.97 Å", "energy_meV_per_magnetic_atom": 0.1}, {"order": "spins opposed in half of the Mn1–Mn1 pairs at 2.87 Å, none of the Mn2–Mn2 pairs at 6.91 Å and half of the Mn1–Mn1 pairs at 6.97 Å", "energy_meV_per_magnetic_atom": 2.1}, {"order": "spins opposed in all of the Mn1–Mn1 pairs at 2.87 Å, all of the Mn2–Mn2 pairs at 6.91 Å and all of the Mn1–Mn1 pairs at 6.97 Å", "energy_meV_per_magnetic_atom": 2.2}]}, "structure": {"origin_choice": 2, "cell": {"a": 5.735, "b": 13.937, "c": 5.331}, "sites": [["Cs", "2a", 0.25, 0.25, 0.1372], ["Cs", "2b", 0.25, 0.75, 0.3956], ["Mn", "4c", 0, 0, 0], ["Mn", "4e", 0.25, 0.0021, 0.5014], ["O", "4e", 0.25, 0.0659, 0.8232], ["O", "4e", 0.25, 0.562, 0.1761], ["O", "8g", 0.0018, 0.5771, 0.6261]], "relaxed_in": "r²SCAN+U (U = 1.7 eV on Mn)", "starting_structure": "a guess, made by putting other elements into another crystal's structure, and relaxing or resizing it with learned potentials"}, "ground_state": {"method": "r²SCAN+U", "program": "dft", "energy_above_hull_meV_per_atom": 0}, "notes_on_the_results": {"notes": ["By their coarse meshes of k-points, the list's energies can be several meV off.", "The magnetic order is undecided, since the lowest states are too close to rank with confidence. One of them has opposed spins and no net moment, and the values are for another.", "This is the lowest state found from 45 collinear starts. The list's distances and energies, per Mn, are from rougher runs with fewer k-points, on the structure relaxed from parallel spins. With the full k-points, and relaxed only where that promised a gain, the best other state lies 0.1 meV per Mn higher. The gap depends on the order: in r²SCAN+U and on the same k-points, another state, with opposed spins and no net moment, has a gap that is 0.11 eV wider. In the rougher runs, an opposed order at +2.2 meV per Mn has a gap in r²SCAN+U that is 0.56 eV wider than parallel spins'. The list leaves out further states, from +2.1 up.", "The electrons with a U may settle in several states, and this is the lowest that a search found in this cell."]}}